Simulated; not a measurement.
{"formula": "LiYb2InGe2", "space_group": "Pnma", "property": "plasma frequency and Fermi velocity", "method": {"name": "r²SCAN", "program": "The DFT code and BoltzTraP2 26.3.1", "known_error": "In our tests on 28 metals, its plasma frequencies missed the measured ones by 13% in the median and were mostly too high, most of all in the magnets Fe and FeSn, at 1.7 and 2.6 times the measured."}, "notes": ["BoltzTraP2 interpolated the bands from 9272 irreducible k-points. The sums over the Fermi surface are at 300 K, without spin–orbit coupling. The plasma frequency is Drude's, unscreened. All electrons are taken to have one mean free path λ, which isn't calculated. Correlations that make electrons heavier are left out.", "The remaining notes are on the crystal's structure and ground state.", "r²SCAN binds trivalent Yb too weakly, by about 0.6 eV for each Yb atom beyond its usual error, and divalent YbCl₂ by 0.4, in our tests against measurement. It also puts Yb's filled 4f levels too high, which narrows the gap of a compound of divalent Yb or closes it."], "caution": "Some of these results are doubtful; see the notes after them.", "values": {"plasma_frequency_eV": 0.96, "rms_fermi_velocity_1e5_m_per_s": 2.37, "resistivity_times_mean_free_path_1e-16_ohm_m2": 146, "lowest_plasma_frequency_eV": 0.5, "highest_plasma_frequency_eV": 1.46, "resistivity_times_mean_free_path_along_best_axis_1e-16_ohm_m2": 69.1, "resistivity_times_mean_free_path_along_worst_axis_1e-16_ohm_m2": 377}, "structure": {"cell": {"a": 7.147, "b": 4.357, "c": 16.615}, "sites": [["Li", "4c", 0.008, 0.25, 0.0668], ["Yb", "4c", 0.0193, 0.25, 0.7808], ["Yb", "4c", 0.156, 0.25, 0.5629], ["In", "4c", 0.1509, 0.25, 0.3489], ["Ge", "4c", 0.2303, 0.25, 0.9386], ["Ge", "4c", 0.2656, 0.25, 0.1856]], "relaxed_in": "r²SCAN", "starting_structure": "a calculated one from the Materials Project"}, "ground_state": {"method": "r²SCAN", "program": "dft", "energy_above_hull_meV_per_atom": 0, "magnetic_order": "none"}, "notes_on_the_results": {"notes": ["The plasma frequency is 1.46 eV along b, 0.60 along c and 0.50 along a, with a root mean square of 0.96. On their own k-mesh, these sums have 0.13 states per eV and atom at the Fermi level.", "The resistivity times λ is 69.1 × 10⁻¹⁶ Ω m² along b, 292 along c and 377 along a, with a harmonic mean of 146.", "In this method it has few carriers, whose number rests on a slight overlap of the bands, so these figures are only rough.", "The remaining notes are on the crystal's structure and ground state.", "The ground state's bands, in r²SCAN, touch or overlap only slightly, and that functional can close a real gap.", "Spin–orbit coupling takes the ground state's density of states at the Fermi level from 0.16 to 1.61 per eV per atom. So large a change may come from a sharp peak, and is then unreliable."]}, "run_times": {"this_property": ["r²SCAN single point with band energies, 39 runs (24 atoms, 100 k-points): from 22 s (bands at 36 k-points) to 3.9 min (bands at 515 k-points) on 16 vCPUs, summing to 83 min.", "BoltzTraP2, band interpolation and Boltzmann transport, 5 runs (24 atoms): from 6 s (60 bands, 84 irreducible k-points) to 22 s (62 bands, 1,290 irreducible k-points) on 4 vCPUs (AMD EPYC), summing to 51 s.", "BoltzTraP2, band interpolation and Boltzmann transport, 2 runs (24 atoms, 62 bands): 74 s (3,354 irreducible k-points) and 7.0 min (9,272 irreducible k-points) on 32 vCPUs (AMD EPYC).", "Together these used 26 vCPU-hours."]}}